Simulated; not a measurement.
{"formula": "Ca3SiO", "space_group": "Pnma", "property": "core-level binding energy in X-ray photoemission", "of": {"line": "Ca 2p3/2"}, "method": {"name": "HSE06 without the valence electrons' spin–orbit coupling, with a core electron taken out of one atom in a supercell of 40 atoms, and the valence electrons relaxed (ΔSCF)", "program": "dft", "known_error": "In our tests without moments, this calculation in HSE06 missed 25 measured lines of B to Ti by 0.45 eV on average, mostly on the low side."}, "notes": ["The hole leaves the supercell charged. The DFT code adds 0.16 eV for its periodic images, with the electrons' permittivity of 13.8 that it gives in r²SCAN.", "Counted from the valence band's top, an energy tells as much of that top as of the atom's charge, and a spectrum that is counted from the Fermi level would lie higher.", "The sites of Ca are numbered as the structure lists them, and a value without a site is the mean over its atoms.", "The energies are the calculation's own, with no measured line to set their scale. In the supercell, the DFT code's search for a lower state of the electrons was off. Satellites, vibrations and surfaces are left out."], "caution": "The crystal's structure or ground state is in some doubt; see the notes after the results.", "structure": {"cell": {"a": 6.638, "b": 9.396, "c": 6.656}, "sites": [["Ca", "4c", -0.0016, 0.25, 0.035], ["Ca", "8d", 0.2366, 0.5177, 0.2634], ["Si", "4c", 0.0055, 0.25, 0.5009], ["O", "4a", 0, 0, 0]], "relaxed_in": "r²SCAN", "starting_structure": "a measured one from the Crystallography Open Database"}, "values": {"binding_energy_from_the_valence_band_top_eV": 345.24, "binding_energy_from_the_valence_band_top_by_site_eV": {"Ca1": 345.26, "Ca2": 345.22}, "counted_from": "the valence band's top"}, "ground_state": {"method": "r²SCAN", "program": "dft", "energy_above_hull_meV_per_atom": 0, "magnetic_order": "none"}, "notes_on_the_results": {"notes": ["The same calculation in plain r²SCAN gives a mean of 347.81 eV. Part of that difference is the core's own, and alike in all of the element's crystals.", "The remaining notes are on the crystal's structure and ground state.", "In r²SCAN, a gap as narrow as this crystal's is often half the real one, or less."]}, "run_times": {"this_property": ["HSE06 single point (20 atoms, 32 k-points): 61 s on 16 vCPUs (AMD EPYC).", "r²SCAN DFPT permittivity and Born charges with their ground state (20 atoms, 90 k-points, 1,056-point k-mesh for the density and further k-points of its own for the field's response): 7.4 min on 16 vCPUs (AMD EPYC).", "pydefect, image-charge correction: 1 s on 4 vCPUs (Intel Xeon).", "HSE06 ΔSCF core-level binding energy from a ground state and a spin-polarised core-hole run, 2 runs (40 atoms, 16 k-points): 19 to 43 min each on 32 vCPUs.", "r²SCAN single point (20 atoms, 32 k-points): 7 s on 4 vCPUs (AMD EPYC).", "r²SCAN ΔSCF core-level binding energy from a ground state and a spin-polarised core-hole run, 2 runs (40 atoms, 16 k-points): 49 s each on 16 vCPUs (AMD EPYC).", "Together these used 36 vCPU-hours."]}}